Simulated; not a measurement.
{"formula": "CdS2O3·2H2O", "space_group": "P2_1/c", "property": "band gap", "method": {"name": "HSE06, without phonons or spin–orbit coupling, but for the values that name the coupling", "program": "dft", "known_error": "In our tests on crystals other than halides to which it gave 4 to 6 eV, HSE06 missed 14 measured band gaps by 0.4 eV on average, nearly always too narrow, and 28 edges of absorption by as much, either way."}, "notes": ["HSE06's band edges were sought on its k-mesh, at points where the ground state's bands lie at or near their edges, and where its own levels pointed to a narrower gap. So a place that symmetry doesn't fix is usually taken from those bands, and is only rough.", "Coordinates of k are in the reciprocal axes of the conventional cell."], "structure": {"cell": {"a": 5.598, "b": 7.082, "c": 14.014, "beta": 101.51}, "sites": [["Cd", "4e", 0.1286, 0.172, 0.181], ["H", "4e", 0.2472, 0.1649, 0.9818], ["H", "4e", 0.2221, 0.627, 0.4943], ["H", "4e", 0.326, 0.139, 0.5335], ["H", "4e", 0.3826, 0.6398, 0.4164], ["S", "4e", -0.008, 0.5298, 0.1669], ["S", "4e", 0.3039, 0.6818, 0.1601], ["O", "4e", 0.2146, 0.6312, 0.6214], ["O", "4e", 0.2274, 0.5894, 0.4274], ["O", "4e", 0.2979, 0.2274, 0.0444], ["O", "4e", 0.4256, 0.5844, 0.092], ["O", "4e", 0.4516, 0.6998, 0.2589]], "relaxed_in": "r²SCAN+rVV10", "starting_structure": "a measured one from the Crystallography Open Database"}, "values": {"band_gap_eV": 4.82, "gap_type": "indirect", "valence_top_at": "near k = (0.31, 0, −0.19)", "conduction_bottom_at": "Γ", "least_direct_gap_eV": 4.89, "least_direct_gap_at": "Γ", "band_gap_with_spin_orbit_eV": 4.82}, "ground_state": {"method": "r²SCAN+rVV10", "program": "dft", "energy_above_hull_meV_per_atom": 39, "band_gap_eV": 3.89, "magnetic_order": "none"}, "notes_on_the_results": {"notes": ["Spin–orbit coupling doesn't change the gap in r²SCAN on this structure, and so is taken not to change HSE06's."]}, "run_times": {"this_property": ["HSE06 single point with band energies (48 atoms, 18 k-points, bands at 7 k-points): 1.8 min on 16 vCPUs (Intel Xeon).", "r²SCAN single point, 2 runs (48 atoms): 7 s (24 k-points) and 16 s (84 k-points) on 16 vCPUs (AMD EPYC).", "r²SCAN single point with band energies, 2 runs (48 atoms, 24 k-points): 9 s (bands at 15 k-points) and 22 s (bands at 56 k-points) on 16 vCPUs (AMD EPYC).", "r²SCAN+SOC single point with band energies (48 atoms, 24 k-points, with a search for the band edges over many further k-points): 28 s on 16 vCPUs (AMD EPYC).", "Together these used 51 vCPU-minutes.", "Of these, the runs added for a study of the band edges with spin–orbit coupling (methods run: r²SCAN, r²SCAN+SOC) used 22 vCPU-minutes.", "A calculation may also rest on runs that weren't added for it."]}}